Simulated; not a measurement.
{"formula": "Ca8Cu2Al", "space_group": "C2/m", "property": "Bader charges", "method": {"name": "r²SCAN, with Bader's analysis of the density", "program": "our DFT code", "known_error": "In our tests on over 100 crystals, our DFT code's and VASP's mean charges of an element differed by 0.01 e in the median, and by about 0.3 e at most, in perchlorates, where our DFT code's match a calculation with all the electrons."}, "notes": ["Sites are numbered by element in the order of the structure's list, and are given only where an element's atoms differ by 0.05 e or more.", "A Bader charge is not an oxidation state: in a salt it's usually smaller, and in an alloy it also counts how the atoms share the space.", "Our own script averages the atoms' charges, and gives any maximum of the density on a bond between two like atoms of a non-metal or metalloid to those atoms.", "Electrons between the atoms, as in an electride, count as an atom's unless the density has a maximum there."], "structure": {"cell": {"a": 9.276, "b": 13.629, "c": 5.657, "beta": 104.35}, "sites": [["Ca", "4g", 0, 0.2406, 0], ["Ca", "4i", 0.3723, 0, 0.1896], ["Ca", "8j", 0.1935, 0.1296, 0.5847], ["Cu", "4h", 0, 0.3168, 0.5], ["Al", "2a", 0, 0, 0]], "relaxed_in": "r²SCAN", "starting_structure": "a calculated one from the Alexandria database"}, "values": {"mean_charges_e": {"Ca": 1.12, "Cu": -2.97, "Al": -3.01}, "charges_of_unlike_sites_e": {"Ca1": 1.14, "Ca2": 1.16, "Ca3": 1.08}, "mean_basin_volumes_Å3": {"Ca": 20.2, "Cu": 57.5, "Al": 70.0}}, "ground_state": {"method": "r²SCAN", "program": "our DFT code", "energy_above_hull_meV_per_atom": 88, "magnetic_order": "none"}, "run_times": {"this_property": ["Our DFT code, r²SCAN single point with Bader charges (11 atoms, 288 k-points): 22 s on 16 vCPUs (AMD EPYC)."]}}